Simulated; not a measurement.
{"what": "The passage of one K atom through monolayer 1H-MoSe₂ with two neighbouring empty Se columns.", "series": ["Metals through monolayer 1H-MoSe₂ with two neighbouring empty Se columns (the metal changes)", "K through openings in monolayer 1H-MoSe₂ (the opening changes)"], "method": "Plane-wave PAW DFT in our DFT code, with a smooth cutoff about 450 eV, Gaussian smearing of 0.01 eV, a dipole correction and a search for lower electronic states at each minimum and top. Structures, and every value that names no other method, are from r²SCAN+rVV10 on Γ alone, at its own lattice constant. The values of HSE06+rVV10, rev-vdW-DF2, RPBE are single points at those structures, and not their own minima or saddles. HSE06's rVV10 has our DFT code's own fitted damping. RPBE has no dispersion. Each value under energies includes the change that r²SCAN+rVV10 gave on a Γ-centred 3×3 k-mesh. The periodic cell is neutral, with one guest, and the sheet free-standing, with no substrate, metal film or field. Energies are static, with no zero-point or thermal terms, and with collinear spin and no spin–orbit coupling.", "search": "The learned potential PET-MAD-S 1.6 proposed the structures: it dropped the atom on up to ten spots of each face (or of one, where they're alike) and put it at 16 random places in the sheet, all within 3.1 Å of the defect's middle, and relaxed 14 ways through, of which 1 had its minima relaxed in DFT. The minima and tops given here were then relaxed in r²SCAN+rVV10, with every atom free and the cell fixed, the tops by a climbing elastic band. The atom was also dropped into the widest channel in r²SCAN+rVV10 itself. The path is the lowest over all those hops, which may be joined through copies by symmetry. Hops that looked far lower than the highest weren't climbed. No path was tried on which the atom stays behind in place of one of the sheet's, so a lower route may exist. The landings and the path were chosen on the coarser k-mesh. In choosing the deepest minimum, one more within 0.15 eV of the lowest was also compared on the finer one.", "lab_check": "The barriers are unchecked, as we found no measured one for a metal's passage through a known opening. Against related measurements, mostly on supported sheets or bulk crystals, r²SCAN+rVV10 missed two of our marks. Taking a top under the free atom's energy plus 0.3 eV as passable, it gave 4 of 5 reported outcomes (3 of them inferred with DFT's help), but not the only one that was blocked, Au at bilayer silica. For K on graphene it gave a binding 46% (0.46 eV) stronger, and a height just over 7% lower, than those on graphite, against marks of 25% and 7%. It met our marks on 6 bond lengths in graphene's holes (1.2% off on average; 4 are EXAFS fits of N-doped carbon powders) and on adatoms' sites and magnetism (5 of 6 right, but not Co's site).", "known_errors": "The search can miss a lower path or minimum. A second one, with other random starts and twice the effort, moved 5 of 58 random cases' barriers by over 0.1 eV: one down by 0.4 eV (53%), and four up by 8 to 14%. Another learned potential led DFT to a barrier over 0.1 eV lower in 2 of 27 (by 4 to 5%), and to such a deeper minimum in 1 of 28 (by 7% of its binding). Cells about twice as large moved 10 barriers by 0.05 eV on average (1.5% of their mean, but 45% of the smallest), and their binding energies by up to 7%, though the cases that depend most on the k-mesh weren't among them. In 4 cases VASP, on the same structures, differed by up to 0.02 eV in the barrier (at most 8%) and up to 0.13 eV in the binding energy (29% of that one).", "definitions": "A minimum counts if the guest has pulled none of the sheet's atoms from its place and lies within 3.9 Å of the defect's axis, or else only where no other was found. A landing is the lowest such one that an atom dropped from that side relaxed into, which can lie within the sheet, or at which the proposed paths stopped at over 2.2 Å from the middle on that side, if the way from there has the same top. A barrier is the path's top over that landing, so it leaves out the energy to get away again afterwards. The binding energy is the free atom's and the empty sheet's, less that of the deepest minimum that counts, which needn't lie on the path. A height is over the sheet's middle plane, as that lies about the atom. The solid metal is bcc K.", "empty_sheet": {"cell": "Mo27Se50", "unstrained_lattice_constant_A": 3.304, "faces_are_alike": true, "widest_straight_channel_radius_to_the_nuclei_A": 2.0, "cell_moment_muB": {"r²SCAN+rVV10": 0.0, "HSE06+rVV10": 0.0, "rev-vdW-DF2": 0.0, "RPBE": 0.0}, "highest_filled_and_lowest_empty_level_from_the_upper_vacuum_eV": {"r²SCAN+rVV10": [-5.41, -4.77], "HSE06+rVV10": [-5.7, -4.52]}, "about": "This is the lowest form that was found from starts near the plain cut. One whose atoms have hopped to other sites could be lower.", "largest_move_as_the_opening_relaxed_A": 1.86}, "free_atom_moment_muB": {"r²SCAN+rVV10": 1.0, "HSE06+rVV10": 1.0, "rev-vdW-DF2": 1.0, "RPBE": 1.0}, "energies": {"barrier_from_above_eV": {"r²SCAN+rVV10": 1.78, "HSE06+rVV10": 1.35, "rev-vdW-DF2": 1.71, "RPBE": 2.19}, "binding_energy_eV": {"r²SCAN+rVV10": 3.08, "HSE06+rVV10": 3.2, "rev-vdW-DF2": 2.6, "RPBE": 2.25}, "top_over_the_free_atom_eV": {"r²SCAN+rVV10": -1.29, "HSE06+rVV10": -1.85, "rev-vdW-DF2": -0.89, "RPBE": -0.06}, "deepest_minimum_over_the_solid_metal_eV": {"r²SCAN+rVV10": -2.15}, "top_over_the_solid_metal_eV": {"r²SCAN+rVV10": -0.37}, "deepest_minimum_over_an_adatom_on_the_perfect_sheet_eV": {"r²SCAN+rVV10": -1.46, "HSE06+rVV10": -1.62, "rev-vdW-DF2": -1.33, "RPBE": -1.38}, "top_over_an_adatom_on_the_perfect_sheet_eV": {"r²SCAN+rVV10": 0.32, "HSE06+rVV10": -0.27, "rev-vdW-DF2": 0.38, "RPBE": 0.81}}, "agreement": {"barrier_from_above": "The 4 functionals span 0.84 eV (47% of r²SCAN+rVV10's value), and agree on the sign.", "binding_energy": "The 4 functionals span 0.95 eV (31% of r²SCAN+rVV10's value), and agree on the sign.", "top_over_the_free_atom": "The 4 functionals span 1.79 eV (139% of r²SCAN+rVV10's value), and agree on the sign."}, "rates": {"about": "log₁₀ of the passages a second of an atom at the upper landing, by Arrhenius's law with an assumed, and not calculated, attempt frequency of 10¹³ per second. It leaves out getting away on the far side, and the atom's leaving by easier ways.", "at_100_C": {"r²SCAN+rVV10": -11.0, "HSE06+rVV10": -5.2, "rev-vdW-DF2": -10.1, "RPBE": -16.6, "spread_in_decades": 11.3}, "at_400_C": {"r²SCAN+rVV10": -0.3, "HSE06+rVV10": 2.9, "rev-vdW-DF2": 0.2, "RPBE": -3.4, "spread_in_decades": 6.3}}, "landing_from_above": {"height_A": 3.59, "nearest_neighbours_A": {"Se": [3.18, 3.29, 3.31], "Mo": [3.76]}, "guest_hirshfeld_moment_muB": 0.0, "guest_bader_charge_e": 0.88, "largest_move_of_a_sheet_atom_A": 0.19, "cell_moment_muB": {"r²SCAN+rVV10": 1.0, "HSE06+rVV10": 1.0, "rev-vdW-DF2": 1.0, "RPBE": 1.0}, "highest_filled_and_lowest_empty_level_from_the_upper_vacuum_eV": {"r²SCAN+rVV10": [-4.48, -4.01], "HSE06+rVV10": [-4.74, -3.89]}}, "top_of_the_path": {"height_A": 0.23, "nearest_neighbours_A": {"Mo": [2.87, 3.02, 3.04, 3.57, 3.66], "Se": [3.19, 3.29, 3.33, 3.37, 3.42]}, "guest_hirshfeld_moment_muB": 0.01, "guest_bader_charge_e": 0.73, "sheet_bonds_made": ["Mo–Se from 4.17 to 2.67 Å", "Mo–Se from 4.17 to 2.67 Å"], "largest_move_of_a_sheet_atom_A": 1.52, "cell_moment_muB": {"r²SCAN+rVV10": 1.0, "HSE06+rVV10": 1.0, "rev-vdW-DF2": 1.0, "RPBE": 1.0}, "highest_filled_and_lowest_empty_level_from_the_upper_vacuum_eV": {"r²SCAN+rVV10": [-5.1, -4.65], "HSE06+rVV10": [-5.44, -4.53]}, "energy_of_bending_the_sheet_alone_eV": 0.9}, "path": {"about": "From above to below, in r²SCAN+rVV10, without the finer mesh. Energies count from the landing from above, and the images' include the smearing's entropy.", "steps": [{"minimum_eV": 0.0, "height_A": 3.59, "nearest_neighbours_A": {"Se": [3.18, 3.29, 3.31], "Mo": [3.76]}}, {"hop": "climbed", "top_eV": 0.39, "images_height_A": [3.59, 3.65, 3.87, 4.1, 4.19, 4.12, 3.93, 3.69, 3.57], "images_eV": [0.0, 0.05, 0.17, 0.33, 0.39, 0.36, 0.25, 0.12, 0.07], "images_cell_moment_muB": [1.0, 1.0, 1.0, 1.0, 1.0, 1.0, 1.0, 1.0, 1.0]}, {"minimum_eV": 0.07, "height_A": 3.57, "nearest_neighbours_A": {"Se": [3.19, 3.35, 3.35]}}, {"hop": "not climbed, as it looked far lower than the highest"}, {"minimum_eV": 0.06, "height_A": 3.43, "nearest_neighbours_A": {"Se": [3.17, 3.27, 3.29]}}, {"hop": "climbed", "top_eV": 1.75, "images_height_A": [3.43, 3.23, 2.81, 1.48, 0.23, -1.12, -2.14, -3.2, -3.43], "images_eV": [0.06, 0.97, 0.74, 1.48, 1.75, 1.65, 1.06, 0.9, 0.06], "images_cell_moment_muB": [1.0, 1.0, 1.0, 1.0, 1.0, 1.0, 1.0, 1.0, 1.0], "its_dips_relaxed": [{"minimum_eV": 0.68, "height_A": 3.18, "nearest_neighbours_A": {"Se": [3.13, 3.27, 3.27]}}]}, {"minimum_eV": 0.06, "height_A": -3.43, "nearest_neighbours_A": {"Se": [3.17, 3.27, 3.29]}}, {"hop": "not climbed, as it looked far lower than the highest"}, {"minimum_eV": 0.07, "height_A": -3.57, "nearest_neighbours_A": {"Se": [3.19, 3.35, 3.35]}}, {"hop": "a copy of another by symmetry", "top_eV": 0.39, "images_height_A": [-3.57, -3.69, -3.93, -4.12, -4.19, -4.1, -3.87, -3.65, -3.59], "images_eV": [0.07, 0.12, 0.25, 0.36, 0.39, 0.33, 0.17, 0.05, 0.0], "images_cell_moment_muB": [1.0, 1.0, 1.0, 1.0, 1.0, 1.0, 1.0, 1.0, 1.0]}, {"minimum_eV": 0.0, "height_A": -3.59, "nearest_neighbours_A": {"Se": [3.18, 3.29, 3.31], "Mo": [3.76]}}], "crosses_this_far_from_the_axis_A": 3.5}, "structures": {"about": "Cartesian positions in Å, from r²SCAN+rVV10, of the guest and of 24 of the sheet's atoms about its way.", "cell": [[14.866, 8.583, 0.0], [-14.866, 8.583, 0.0], [0.0, 0.0, 17.0]], "empty": ["Mo 4.09 -3.28 0.00", "Mo 2.14 -0.85 0.00", "Se 3.93 -1.35 1.68", "Se 3.93 -1.35 -1.68", "Mo 5.65 -0.39 0.00", "Mo -0.38 -0.86 0.00", "Mo -2.23 2.57 0.00", "Se -2.41 4.35 1.70", "Se -2.41 4.35 -1.70", "Mo 0.11 2.32 0.00", "Se 0.83 0.56 1.72", "Se 0.83 0.56 -1.72", "Mo -0.78 5.26 0.00", "Se 0.81 4.11 1.64", "Se 0.81 4.11 -1.64", "Mo 4.16 2.47 0.00", "Se 5.73 1.48 1.66", "Se 5.73 1.48 -1.66", "Mo 2.55 5.16 0.00", "Se 4.18 4.30 1.67", "Se 4.18 4.30 -1.67", "Mo 0.88 -3.24 0.00", "Se -2.21 -1.35 1.67", "Se -2.21 -1.35 -1.67"], "landing_from_above": ["K -1.29 1.93 3.59", "Mo 4.08 -3.27 -0.01", "Mo 2.13 -0.87 -0.01", "Se 3.93 -1.33 1.66", "Se 3.93 -1.34 -1.69", "Mo 5.66 -0.38 -0.01", "Mo -0.39 -0.88 0.00", "Mo -2.24 2.57 0.00", "Se -2.43 4.38 1.70", "Se -2.41 4.36 -1.70", "Mo 0.10 2.32 0.00", "Se 0.86 0.54 1.70", "Se 0.80 0.54 -1.71", "Mo -0.78 5.26 0.01", "Se 0.81 4.09 1.65", "Se 0.82 4.10 -1.63", "Mo 4.33 2.54 -0.01", "Se 5.79 1.45 1.70", "Se 5.79 1.46 -1.71", "Mo 2.54 5.16 0.01", "Se 4.17 4.34 1.72", "Se 4.17 4.35 -1.71", "Mo 0.87 -3.24 0.00", "Se -2.22 -1.37 1.68", "Se -2.22 -1.37 -1.67"], "top_of_the_path": ["K 2.99 1.80 0.24", "Mo 4.08 -3.26 0.00", "Mo 1.93 -1.01 0.01", "Se 3.91 -1.30 1.65", "Se 3.90 -1.29 -1.62", "Mo 5.80 -0.53 0.01", "Mo -0.66 -0.90 -0.01", "Mo -2.30 2.50 0.00", "Se -2.40 4.29 1.71", "Se -2.39 4.30 -1.71", "Mo -0.01 2.19 0.01", "Se 0.57 0.39 1.76", "Se 0.63 0.42 -1.73", "Mo -0.78 5.21 0.01", "Se 0.82 4.06 1.63", "Se 0.83 4.04 -1.59", "Mo 5.49 3.19 0.01", "Se 5.95 1.36 1.69", "Se 5.91 1.36 -1.66", "Mo 2.45 5.33 0.01", "Se 4.16 4.51 1.70", "Se 4.14 4.48 -1.66", "Mo 0.91 -3.24 -0.01", "Se -2.42 -1.44 1.69", "Se -2.41 -1.44 -1.71"]}, "run_times": ["relaxation with r²SCAN+rVV10 in our DFT code (3 atoms): 7 s on 8 vCPUs (AMD EPYC).", "starting structures, relaxed by the learned potential PET-MAD-S 1.6 (77 atoms): 75 s on 4 vCPUs (AMD EPYC).", "r²SCAN+rVV10 relaxations in our DFT code, with searches for lower electronic states, 27 runs (77 to 78 atoms): 185 to 1,369 s each on 16 vCPUs (AMD EPYC, AMD EPYC 9755).", "a search for resting places and paths, by the learned potential PET-MAD-S 1.6 (78 atoms): 796 s on 8 vCPUs (Intel Xeon).", "r²SCAN+rVV10 climbing elastic band in our DFT code, with a search for lower electronic states at its top, 2 runs (78 atoms): 1,199 to 4,532 s each on 16 vCPUs (AMD EPYC, Intel Xeon).", "single points in our DFT code, with searches for lower electronic states, by r²SCAN+rVV10, rev-vdW-DF2, RPBE, 5 runs (1 to 78 atoms): 61 to 5,232 s each on 16 vCPUs (AMD EPYC, AMD EPYC 9755, Intel Xeon).", "HSE06+rVV10 single point in our DFT code, started from r²SCAN+rVV10's, with searches for lower electronic states, 2 runs (78 atoms): 49 to 62 s each on one H100.", "single points in our DFT code, with searches for lower electronic states, by r²SCAN+rVV10 (77 atoms): 482 s on 16 vCPUs (AMD EPYC).", "HSE06+rVV10 single point in our DFT code, started from r²SCAN+rVV10's, with searches for lower electronic states, 2 runs (1 to 77 atoms): 13 to 102 s each on one H200.", "r²SCAN+rVV10 relaxation of the solid metal in our DFT code (1 atoms): 17 s on 8 vCPUs (AMD EPYC)."]}